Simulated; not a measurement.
{"formula": "La7Rh2Te2", "space_group": "Cm", "property": "relaxed structure and formation energy", "method": {"name": "r²SCAN", "program": "dft", "known_error": "On alloys and other crystals with few anions or none in our tests, it missed measured formation enthalpies by 0.05 eV per atom and volumes by 1.5% on average. Its competing phases and elements may have used any of our builds. Put on one zero, their energies agreed within 0.13 meV per atom in nine of ten, but about one magnetic run in fifty ended in another state."}, "notes": ["A learned potential took the relaxation's first steps, and DFT finished it. No distortion of lower symmetry was looked for, except any that an order of spins or orbitals brings, so the crystal may be unstable against one.", "The values with spin–orbit coupling rest on a further run, with no atom moved and the spins started along c. All the others leave it out.", "The hull is built from a list of measured and predicted phases of these elements, in the same method. Most of those were relaxed by a learned potential and then loosely by DFT, which in a few left the potential's cell as it was.", "In our tests the cohesive energies of 22 transition metals missed by 0.4 eV per atom on average, and a compound carries its elements' errors in proportion.", "The states at the Fermi level are averaged over about 0.1 eV.", "A label such as La1 counts that element's sites, in the structure's order.", "The formation energy is relative to double hcp La, fcc Rh and trigonal Te."], "caution": "Some of these results are doubtful; see the notes after them.", "structure": {"cell": {"a": 19.327, "b": 4.114, "c": 10.108, "beta": 119.71}, "sites": [["La", "2a", 0, 0, 0], ["La", "2a", 0.0286, 0, 0.6719], ["La", "2a", 0.2145, 0, 0.0656], ["La", "2a", 0.346, 0, 0.6049], ["La", "2a", 0.4755, 0, 0.3202], ["La", "2a", 0.6608, 0, 0.3224], ["La", "2a", 0.7007, 0, 0.7083], ["Rh", "2a", 0.1051, 0, 0.4708], ["Rh", "2a", 0.6045, 0, 0.8901], ["Te", "2a", 0.352, 0, 0.9428], ["Te", "2a", 0.844, 0, 0.3463]], "relaxed_in": "r²SCAN", "before_relaxation": {"source": "a guess, made by putting other elements into another crystal's structure, and relaxing or resizing it with learned potentials", "space_group": "Imm2", "cell": {"a": 4.119, "b": 16.566, "c": 10.057}, "sites": [["La", "2a", 0, 0, 0], ["La", "4d", 0, 0.1296, 0.4105], ["La", "4d", 0, 0.3189, 0.6004], ["La", "4d", 0, 0.3507, 0.252], ["Rh", "4d", 0, 0.2534, 0.9585], ["Te", "2a", 0, 0, 0.6688], ["Te", "2b", 0, 0.5, 0.755]]}}, "values": {"formation_energy_eV_per_atom": -0.961, "energy_above_hull_meV_per_atom": 53, "cohesive_energy_eV_per_atom": 4.86, "band_gap_eV": 0.0, "states_at_fermi_level_per_eV_per_atom": 0.66, "unenhanced_sommerfeld_coefficient_mJ_per_K2_per_mol_of_atoms": 1.57, "density_g_per_cm3": 6.82, "volume_Å3_per_atom": 31.73, "magnetic_order": "ferrimagnetic", "kind_of_order_is_decided_in_this_method": false, "net_moment_μB_per_formula_unit": 0.24, "formation_energy_with_spin_orbit_eV_per_atom": -0.958, "band_gap_with_spin_orbit_eV": 0.0, "states_at_fermi_level_with_spin_orbit_per_eV_per_atom": 0.67, "dimensions_of_bonding": 3, "is_polar": true, "nearest_neighbours_Å": {"La–Rh": 2.84, "La–Te": 3.31}, "neighbours": {"La1": "2 Te at 3.33 Å, 2 Rh at 3.43 Å and 10 La at 3.62 to 4.15 Å [1 more Rh at 4.15 Å]", "La2": "3 Rh (2 at 2.84 and 1 at 3.05 Å), 1 Te at 3.45 Å and 8 La at 3.62 to 3.84 Å", "La3": "2 Rh at 2.86 Å (92° apart), 3 Te (2 at 3.39 and 1 at 3.45 Å) and 4 La (1 at 3.82, 2 at 3.84 and 1 at 3.86 Å)", "La4": "3 Te (2 at 3.31 and 1 at 3.36 Å), 10 La at 3.84 to 4.15 Å and 1 Rh at 4.15 Å", "La5": "2 Rh at 3.01 Å (86° apart), 3 Te (1 at 3.35 and 2 at 3.38 Å) and 8 La at 3.57 to 4.17 Å", "La6": "3 Rh (2 at 3.04 and 1 at 3.95 Å, the nearest two 85° apart), 1 Te at 3.43 Å and 8 La at 3.57 to 3.88 Å", "La7": "3 Rh (2 at 3.00 and 1 at 3.20 Å), 2 Te at 3.40 Å and 10 La at 3.58 to 4.17 Å", "Rh1": "7 La at 3.00 to 3.05 Å", "Rh2": "8 La (7 at 2.84 to 3.43 and 1 at 3.95 Å)", "Te1": "7 La at 3.33 to 3.45 Å", "Te2": "8 La at 3.31 to 3.45 Å"}, "lowest_mixture_of_other_formulas": [{"formula": "La7Rh3", "space_group": "P6_3mc", "share_of_atoms": 0.606, "formation_energy_eV_per_atom": -0.572, "structure_is_from": "the Materials Project"}, {"formula": "LaTe", "space_group": "Fm-3m", "share_of_atoms": 0.364, "formation_energy_eV_per_atom": -1.836, "structure_is_from": "the Materials Project"}, {"formula": "La", "share_of_atoms": 0.03}], "energy_above_that_mixture_meV_per_atom": 53}, "notes_on_the_results": {"notes": ["Another order lies about as low in the rougher runs, and the net moment is small, so the kind of order isn't decided.", "The crystal's relaxation began in space group Imm2 with 11 atoms in the primitive cell, and didn't keep that symmetry.", "Through its 1 to 3 Te, each La shares a face with 0 to 1 La, edges with 0 to 2 La, and corners with 7 to 16 La (La–Te–La 67 to 150°). That count leaves out Rh.", "Another structure of this formula, one built by analogy with a form of Lu₇Rh₂Te₂, in space group Imm2, lies 11 meV per atom above the crystal.", "DFT often gives a metal weak moments that the real one lacks, so this one's may not be real.", "Against the structure on which the magnetic orders were first compared, the lowest one's relaxation strains the crystal by up to 2.1% and shifts atoms by up to 0.56 Å."]}, "run_times": {"relaxation_and_ground_state": ["The learned potential PET-MAD, first guess at the structure, which DFT may not use (11 atoms): 13 s on 4 vCPUs (Intel Xeon).", "r²SCAN single point, 2 runs (11 atoms): 29 s (135 k-points, light settings) and 66 s (40 k-points, spin-polarised) on 4 vCPUs (Intel Xeon).", "r²SCAN single point, 12 runs (spin-polarised): from 34 s (11 atoms, 135 k-points, light settings) to 8.8 min (22 atoms, 80 k-points, light settings) on 16 vCPUs (AMD EPYC), summing to 31 min.", "r²SCAN relaxation, 6 runs: from 29 s (11 atoms, 135 k-points, 6 steps) to 37 min (22 atoms, 80 k-points, spin-polarised, 11 steps) on 16 vCPUs (AMD EPYC), summing to 79 min.", "r²SCAN single point with band energies (11 atoms, 288 k-points, bands at 180 k-points, spin-polarised): 3.0 min on 16 vCPUs (AMD EPYC).", "r²SCAN single point with density of states (11 atoms, 60 k-points, 480-point k-mesh for the density of states, spin-polarised): 69 s on 16 vCPUs (AMD EPYC).", "r²SCAN+SOC single point with density of states (11 atoms, 60 k-points, 480-point k-mesh for the density of states): 5.9 min on 16 vCPUs (AMD EPYC).", "Together these used 32 vCPU-hours."]}}